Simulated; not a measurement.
{"formula": "GdMgB5O10", "space_group": "P2_1/c", "property": "relaxed structure and formation energy", "method": {"name": "r²SCAN", "program": "dft", "known_error": "On oxides and halides in our tests, it missed measured formation enthalpies by 0.07 eV per atom and volumes by 1% on average. Its competing phases and elements may have used any of our builds. Put on one zero, their energies agreed within 0.13 meV per atom in nine of ten, but about one magnetic run in fifty ended in another state."}, "notes": ["A learned potential took the relaxation's first steps, and DFT finished it. No distortion of lower symmetry was looked for, except any that an order of spins or orbitals brings, so the crystal may be unstable against one.", "The hull is built from a list of measured and predicted phases of these elements, in the same method. Most of those were relaxed by a learned potential and then loosely by DFT, which in a few left the potential's cell as it was.", "A label such as B1 counts that element's sites, in the structure's order.", "Our list of phases has no other structure of this formula, so none was compared.", "The gap in r²SCAN is typically 20 to 30% too narrow, by our tests.", "r²SCAN can choose the wrong magnetic order, or give one to a crystal that really has none."], "caution": "Some of these results are doubtful; see the notes after them.", "structure": {"cell": {"a": 8.622, "b": 7.583, "c": 12.383, "beta": 130.95}, "sites": [["Gd", "4e", 0.0514, 0.1885, 0.2373], ["Mg", "4e", 0.4775, 0.5899, 0.8738], ["B", "4e", 0.0912, 0.672, 0.6074], ["B", "4e", 0.1542, 0.5973, 0.9996], ["B", "4e", 0.2745, 0.0312, 0.053], ["B", "4e", 0.3471, 0.5788, 0.2624], ["B", "4e", 0.4799, 0.1886, 0.9129], ["O", "4e", 0.026, 0.7258, 0.9837], ["O", "4e", 0.0881, 0.1045, 0.9149], ["O", "4e", 0.1169, 0.5443, 0.8808], ["O", "4e", 0.2034, 0.7146, 0.2357], ["O", "4e", 0.2346, 0.5269, 0.6473], ["O", "4e", 0.3163, 0.5352, 0.1322], ["O", "4e", 0.3166, 0.0859, 0.8076], ["O", "4e", 0.3238, 0.6283, 0.5085], ["O", "4e", 0.4264, 0.1497, 0.4277], ["O", "4e", 0.4471, 0.1517, 0.1297]], "relaxed_in": "r²SCAN", "before_relaxation": {"source": "a calculated one from the Materials Project", "space_group": "P2_1/c", "cell": {"a": 8.725, "b": 7.651, "c": 12.522, "beta": 131.18}, "sites": [["Gd", "4e", 0.0508, 0.1895, 0.2382], ["Mg", "4e", 0.4781, 0.5898, 0.8737], ["B", "4e", 0.0914, 0.672, 0.6066], ["B", "4e", 0.1538, 0.5979, 0.999], ["B", "4e", 0.2748, 0.031, 0.0537], ["B", "4e", 0.3467, 0.5785, 0.2616], ["B", "4e", 0.48, 0.188, 0.9126], ["O", "4e", 0.0265, 0.7267, 0.9829], ["O", "4e", 0.0877, 0.1048, 0.9157], ["O", "4e", 0.1161, 0.5446, 0.8803], ["O", "4e", 0.2032, 0.7142, 0.2347], ["O", "4e", 0.2354, 0.5277, 0.6474], ["O", "4e", 0.3149, 0.5344, 0.1313], ["O", "4e", 0.3167, 0.0858, 0.807], ["O", "4e", 0.324, 0.6278, 0.5088], ["O", "4e", 0.426, 0.1508, 0.4276], ["O", "4e", 0.4476, 0.1513, 0.1307]]}}, "values": {"formation_energy_eV_per_atom": -2.894, "energy_above_hull_meV_per_atom": 0, "cohesive_energy_eV_per_atom": 6.72, "band_gap_eV": 4.76, "gap_is_direct": true, "least_direct_gap_eV": 4.76, "density_g_per_cm3": 4.3, "volume_Å3_per_atom": 8.99, "magnetic_order": "antiferromagnetic", "kind_of_order_is_decided_in_this_method": false, "net_moment_μB_per_formula_unit": 0.0, "dimensions_of_bonding": 3, "is_polar": false, "nearest_neighbours_Å": {"B–O": 1.34, "Mg–O": 2.06, "Gd–O": 2.3}, "neighbours": {"Gd": "10 O at 2.30 to 2.95 Å [1 more O at 3.52 Å]", "Mg": "6 O at 2.06 to 2.33 Å [1 more O at 2.93 Å]", "B1, B3 and B4": "4 O at 1.45 to 1.50 Å", "B2 and B5": "3 O at 1.34 to 1.39 Å", "O1, O7 and O8": "2 B at 1.36 to 1.50 Å (120 to 122° apart) and 1 Gd at 2.44 to 2.65 Å", "O2": "2 B at 1.47 and 1.49 Å (124° apart) and 2 Gd at 2.55 and 2.64 Å", "O3": "1 B at 1.34 Å and 2 Gd at 2.30 and 2.36 Å", "O4": "2 B at 1.47 and 1.48 Å (121° apart), 1 Mg at 2.33 Å and 1 Gd at 2.44 Å", "O5": "2 B at 1.48 Å (122° apart), 1 Mg at 2.19 Å and 1 Gd at 2.95 Å", "O6 and O10": "2 B at 1.37 to 1.49 Å (118 to 123° apart) and 1 Mg at 2.06 to 2.07 Å", "O9": "1 B at 1.36 Å, 2 Mg at 2.07 and 2.08 Å and 1 Gd at 2.47 Å"}, "shortest_distances_of_other_pairs_Å": {"Gd–B": 2.75, "Mg–Mg": 3.19, "Gd–Mg": 3.56, "Gd–Gd": 3.95}, "lowest_mixture_of_other_formulas": [{"formula": "MgB4O7", "space_group": "Pbca", "share_of_atoms": 0.706, "formation_energy_eV_per_atom": -2.694, "structure_is_from": "the Materials Project"}, {"formula": "GdBO3", "space_group": "C2/c", "share_of_atoms": 0.294, "formation_energy_eV_per_atom": -3.31, "structure_is_from": "the Materials Project"}], "energy_above_that_mixture_meV_per_atom": -19}, "notes_on_the_results": {"notes": ["The lowest orders that were compared lie within 1 meV per magnetic atom of each other, so in this method the crystal would order only below about 10 K, if at all, unless other pairs of spins couple more strongly.", "Through its 10 O, Gd shares edges with 2 Gd, 1 Mg and 5 B, and corners with 2 Mg and 7 B. Through its 6 O, Mg shares edges with 1 Gd, 1 Mg and 2 B, and corners with 2 Gd and 6 B. Through its 3 to 4 O, each B shares edges with 0 to 2 Gd and 0 to 1 Mg, and corners with 1 to 2 Gd, 0 to 2 Mg and 2 to 4 B (B–O–B 118 to 124°).", "The formation energy is relative to ferromagnetic hcp Gd, hcp Mg, α-rhombohedral B and O₂ molecules.", "The relaxed crystal is itself among the listed phases, one from the Materials Project, and the Materials Project or the COD lists a sample in its space group.", "The magnetic order is undecided, since the lowest states are too close to rank with confidence.", "The band gap is direct, at the zone-boundary point k = (0.5, 0.5, 0). The conduction bands are as low at the zone-boundary point k = (0, 0.5, 0), to within 0.01 eV. Here k is in the reciprocal axes of the conventional cell."]}, "run_times": {"relaxation_and_ground_state": ["The learned potential PET-OMat, first guess at the structure, which DFT may not use (68 atoms): 15 s on 4 vCPUs (Intel Xeon).", "r²SCAN single point, 21 runs (spin-polarised): from 10 s (68 atoms, 12 k-points, light settings) to 1.9 min (68 atoms, 75 k-points) on 16 vCPUs (AMD EPYC), summing to 9.8 min.", "r²SCAN relaxation (68 atoms, 3×3×3 k-mesh, spin-polarised, 6 steps): 38 s on 16 vCPUs (AMD EPYC).", "r²SCAN single point with band energies, 3 runs (68 atoms, 75 k-points, spin-polarised): from 94 s (bands at 36 k-points) to 2.0 min (bands at 70 k-points) on 16 vCPUs (AMD EPYC), summing to 5.2 min.", "Together these used 4.2 vCPU-hours."]}}